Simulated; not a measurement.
{"molecule": "SiF3(OMe)", "what": "The cross section and rate for the ionisation of trifluoro(methoxy)silane by electrons, with its polarisability, in the gas", "formula": "CH3F3OSi", "ligands": {"OMe": "methoxo"}, "about": "Each species is calculated as one molecule in vacuum, in its lowest form found. Molecules are chosen to fill series, and some have never been made.", "series": ["The ions of Si(OMe)X3, in the gas", "The ions of SiF3X, in the gas", "The ions of SiFₙ(OMe), in the gas", "The ions of SiF₄₋ₙ(OMe)ₙ, in the gas"], "method": {"structure": "The lowest form found of the neutral, a singlet, from starts that the learned potential OrbMol-v2 proposed. It was relaxed in ωB97X-D3(BJ), in PySCF.", "cross_section": "The binary-encounter-Bethe (BEB) model of Kim and Rudd (Phys. Rev. A 50, 3954), a formula with no fitted constant, on the binding and kinetic energies of Hartree–Fock orbitals from PySCF 2.15.1. Those are in def2-TZVP. The level with the largest share (98%) of the orbital that ωB97X-D3(BJ)'s ion lacks is moved to ωB97M-V's vertical ionisation energy, as is any that lies above that, and the others keep Hartree–Fock's energies, which are often too deep. The rates depend strongly on those levels, so they're rougher than the peak. It's the total over all the ions that a collision gives, but leaves out excitation followed by autoionisation. Orbitals of like energies are listed together. Atoms beyond Ne have that basis uncontracted, and SBKJC core potentials, after Huo and Kim (Chem. Phys. Lett. 319, 576). Ionisation from those cores is left out.", "on_G₀W₀'s_levels": "The same sum, on ωB97X-D3(BJ)'s orbitals in that basis, with their binding energies from PySCF's G₀W₀ (density-fitted, by analytic continuation), and with no level moved. Each estimates a band of the photoelectron spectrum, without spin–orbit coupling, though beyond about 20 eV a real band often breaks up into satellites. Levels that DFT puts deeper than 40 eV only keep DFT's energies, and are marked so. A level's make-up is Löwdin's, in the free atoms' orbitals.", "dipole_and_polarisability": "ωB97M-V without its VV10 term, in PySCF, with all electrons in x2c-TZVPPall and diffuse functions. The polarisability is the electronic part alone, from the dipole in small static fields."}, "checks_against_measurements": ["On 13 measured peak cross sections of main-group molecules (etchants, CO2 and halides of Si, Ga, Ge and Sn), BEB on Hartree–Fock's levels is off by a mean of 1.54 Å² (20.6%), and it misses the limits that were set beforehand (20% in values, 50% in their differences, and 85% of those with the right sign). Its mean signed error is -9.8%, and its largest is 3.71 Å². Its differences between related molecules are 38% off, and 10 of the 11 that are clearly not zero have the right sign. On those 13, BEB on G₀W₀'s levels is off by 22.7%, and misses the limits too. On 7 more (alcohols, oxides of nitrogen and C2H2), which are too few to judge, the two are off by 12.5% and 20.6%, or 16.1% and 19.5% with a rough value for SiMe4.", "The rates, and the cross sections away from the peak, aren't checked.", "On 240 measured photoelectron bands up to 20 eV, of 50 small closed-shell molecules with no metal (matched in order), G₀W₀ is off by a mean of 0.24 eV (1.6%) and at most 1.0 eV, which passes the limit of 3% that was set beforehand. On 58 measured first bands of closed shells, many with heavy atoms, G₀W₀ is off by a mean of 0.15 eV (1.3%) and at most 0.5 eV, which passes the limit of 3% that was set beforehand. Radicals' aren't checked.", "On 16 measured polarisabilities (of hydrides, halides, three metallocenes and OsO4), ωB97M-V is off by a mean of 0.31 Å³ (3.6%), which passes the limit of 6% that was set beforehand, as do its trends. It had no case like this one, so this counts as unchecked."], "vertical_ionisation_energy_eV": {"ωB97M-V": 12.09, "PBE0-D3(BJ)": 11.95, "r²SCAN-D4": 11.75, "B2GP-PLYP-D3(BJ)": 12.24, "CCSD(T)": 12.32}, "Hartree–Fock_orbitals_[binding_eV,kinetic_eV,electrons]": [[13.6, 51.8, 2, "moved to the ionisation energy"], [14.1, 49.4, 2], [17.5, 53.5, 4], [17.8, 88.2, 2], [18.3, 67.2, 2], [18.5, 75.0, 4], [19.0, 78.9, 4], [20.0, 62.5, 2], [20.5, 75.8, 4], [22.4, 68.4, 2], [26.3, 41.8, 2], [37.9, 69.9, 2], [44.1, 102.4, 6], [307.7, 436.0, 2], [560.3, 794.3, 2], [716.1, 1013.4, 6]], "BEB_cross_section_Å²": {"15 eV": 0.222, "20 eV": 1.02, "30 eV": 3.72, "50 eV": 6.75, "70 eV": 8.0, "100 eV": 8.53, "200 eV": 7.69, "500 eV": 4.99, "1000 eV": 3.15}, "its_peak": {"eV": 108, "Å²": 8.54}, "BEB_rate_coefficient_for_Maxwellian_electrons_m³_per_s": {"kT = 2 eV": {"value": 3.3e-17, "with_the_methods'_highest_and_lowest_ionisation_energies": [3e-17, 3.8e-17]}, "kT = 3 eV": {"value": 4.3e-16, "with_the_methods'_highest_and_lowest_ionisation_energies": [4.1e-16, 4.7e-16]}, "kT = 5 eV": {"value": 4.5e-15, "with_the_methods'_highest_and_lowest_ionisation_energies": [4.4e-15, 4.7e-15]}, "kT = 10 eV": {"value": 3.5e-14, "with_the_methods'_highest_and_lowest_ionisation_energies": [3.5e-14, 3.6e-14]}}, "on_G₀W₀'s_levels": {"G₀W₀_levels_[binding_eV,kinetic_eV,electrons,make-up]": [[12.5, 56.8, 2, "66% O 2p"], [13.0, 55.1, 2, "57% O 2p"], [15.8, 90.5, 2, "100% F 2p"], [16.0, 78.4, 4, "80% F 2p"], [16.8, 74.8, 6, "77% F 2p"], [16.9, 60.2, 2, "50% F 2p, 20% O 2p"], [17.0, 50.3, 2, "35% F 2p, 29% C 2p"], [18.4, 61.5, 2, "48% F 2p, 22% O 2p"], [18.5, 71.4, 4, "75% F 2p"], [20.4, 66.1, 2, "63% F 2p"], [23.8, 43.6, 2, "38% C 2s, 28% H 1s"], [32.5, 70.5, 2, "66% O 2s"], [37.9, 105.6, 4, "88% F 2s"], [38.7, 96.3, 2, "81% F 2s"], [281.5, 435.6, 2, "99% C 1s", "DFT's"], [523.8, 793.8, 2, "100% O 1s", "DFT's"], [674.2, 1012.8, 6, "100% F 1s", "DFT's"]], "BEB_cross_section_Å²": {"15 eV": 0.24, "20 eV": 1.51, "30 eV": 4.63, "50 eV": 7.95, "70 eV": 9.25, "100 eV": 9.75, "200 eV": 8.67, "500 eV": 5.58, "1000 eV": 3.51}, "its_peak": {"eV": 103, "Å²": 9.75}, "BEB_rate_coefficient_for_Maxwellian_electrons_m³_per_s": {"kT = 2 eV": 4e-17, "kT = 3 eV": 5.6e-16, "kT = 5 eV": 5.8e-15, "kT = 10 eV": 4.4e-14}, "agreement": "Its first level, at 12.46 eV, is 3% above ωB97M-V's vertical ionisation energy. Its peak is 14% above that on Hartree–Fock's levels, and its rate at kT = 3 eV is 29% above theirs."}, "in_ωB97M-V": {"dipole_moment_D": 2.47, "mean_polarisability_Å³": 5.75}, "atoms_in_ωB97X-D3(BJ)_Å": "Si 0.000 0.000 0.000; F 0.166 -1.363 -0.781; F -1.425 0.588 -0.308; F 1.089 0.987 -0.579; C 1.290 -0.708 2.255; O 0.142 -0.193 1.582; H 1.062 -0.729 3.320; H 1.513 -1.722 1.914; H 2.157 -0.064 2.084", "run_times": ["ωB97X-D3(BJ) relaxations of a neutral species, with its vibrations, and its single points in four functionals and with spin–orbit coupling, and its ions at that structure, its Hartree–Fock orbitals and its dipole in small fields, in PySCF (9 atoms): 560 s on 4 vCPUs (AMD EPYC).", "ωB97X-D3(BJ) single points of a neutral and its cation, with the neutral's Hartree–Fock orbitals and G0W0 levels, in PySCF (9 atoms): 26 s on 4 vCPUs (AMD EPYC)."]}